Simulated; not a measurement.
{"formula": "LaNiIrO6", "space_group": "P312", "property": "a calculation that gave no result", "of": {"calculation": "magnetocrystalline anisotropy", "settings": {"functional": "r2SCAN", "self-consistent": false}}, "method": {"name": "magnetocrystalline anisotropy, for the crystal as relaxed in r²SCAN+U (U = 2.4 eV on Ni)", "program": "dft"}, "notes": ["The remaining notes are on the crystal's structure and ground state.", "With spin–orbit coupling a gap in r²SCAN+U is usually too narrow, so it needn't be nearer the real one than the gap without.", "The magnetic orders were compared without spin–orbit coupling, which is strong on Ir, and can change which is lowest.", "r²SCAN+U can choose the wrong magnetic order, or give one to a crystal that really has none."], "caution": "The crystal's structure or ground state is in some doubt; see the notes after the results.", "structure": {"cell": {"a": 5.102, "c": 5.193}, "sites": [["La", "1a", 0, 0, 0], ["Ni", "1d", "1/3", "2/3", 0.5], ["Ir", "1f", "2/3", "1/3", 0.5], ["O", "6l", 0.3718, 0.0044, 0.7056]], "relaxed_in": "r²SCAN+U (U = 2.4 eV on Ni)", "starting_structure": "a calculated one from the Alexandria database"}, "ground_state": {"method": "r²SCAN+U", "program": "dft", "energy_above_hull_meV_per_atom": 42, "magnetic_order": "antiferromagnetic", "kind_of_order_is_decided_in_this_method": false}, "notes_on_the_results": {"notes": ["The anisotropy is not settled, since second variation couldn't be solved, and self-consistent runs alone aren't made for an order of so low a symmetry. The finest k-mesh has 64 points, with a smearing of 0.05 eV.", "The remaining notes are on the crystal's structure and ground state.", "The magnetic order is undecided, since the states that were compared may fill their orbitals differently.", "In its magnetic order, a distortion strains the crystal by up to 1.6% and shifts atoms by up to 0.06 Å, which is averaged out in the structure that is given.", "The crystal has moments on Ir, which has no U, and in our tests on such compounds the gap in r²SCAN+U was typically a third of HSE06's."]}, "run_times": {"this_calculation": ["r²SCAN single point with force-theorem magnetic anisotropy, stopped by an error (18 atoms, 64 k-points, spin-polarised): 53 s on 16 vCPUs (AMD EPYC).", "r²SCAN single point (18 atoms, 64 k-points, spin-polarised): 69 s on 4 vCPUs (AMD EPYC).", "pymatgen, Ewald sums of magnetic dipoles: 1 s on 4 vCPUs (AMD EPYC).", "Together these used 19 vCPU-minutes."]}}